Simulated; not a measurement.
{"formula": "K2RhS2", "space_group": "Immm", "property": "relaxed structure and formation energy", "method": {"name": "r²SCAN", "program": "dft", "known_error": "On compounds other than oxides and halides in our tests, it missed measured formation enthalpies by 0.06 eV per atom and volumes by 1.6% on average. Its competing phases and elements may have used any of our builds. Put on one zero, their energies agreed within 0.13 meV per atom in nine of ten, but about one magnetic run in fifty ended in another state."}, "notes": ["A learned potential took the relaxation's first steps, and DFT finished it. No distortion of lower symmetry was looked for, except any that an order of spins or orbitals brings, so the crystal may be unstable against one.", "The hull is built from a list of measured and predicted phases of these elements, in the same method. Most of those were relaxed by a learned potential and then loosely by DFT, which in a few left the potential's cell as it was.", "In our tests the cohesive energies of 22 transition metals missed by 0.4 eV per atom on average, and a compound carries its elements' errors in proportion.", "The formation energy is relative to bcc K, fcc Rh and orthorhombic S₈.", "Our list of phases has no other structure of this formula, so none was compared.", "Its gap is called direct or indirect in the zone of the magnetic cell, which is 4 times as large as the crystal's primitive cell and folds its bands.", "The calculation leaves out spin–orbit coupling, which is strong on Rh, and can change or remove the moments, and with them the order and any gap.", "r²SCAN can choose the wrong magnetic order, or give one to a crystal that really has none."], "caution": "Some of these results are doubtful; see the notes after them.", "structure": {"cell": {"a": 3.606, "b": 7.151, "c": 9.35}, "sites": [["K", "4i", 0, 0, 0.3125], ["Rh", "2b", 0, 0.5, 0.5], ["S", "4g", 0, 0.2111, 0]], "relaxed_in": "r²SCAN", "before_relaxation": {"source": "a calculated one from the Alexandria database", "space_group": "Immm", "cell": {"a": 3.641, "b": 7.15, "c": 9.473}, "sites": [["K", "4i", 0, 0, 0.3118], ["Rh", "2b", 0, 0.5, 0.5], ["S", "4g", 0, 0.2099, 0]]}}, "values": {"formation_energy_eV_per_atom": -0.98, "energy_above_hull_meV_per_atom": 30, "cohesive_energy_eV_per_atom": 3.59, "band_gap_eV": 0.28, "gap_is_direct": false, "least_direct_gap_eV": 0.29, "density_g_per_cm3": 3.38, "volume_Å3_per_atom": 24.11, "magnetic_order": "antiferromagnetic", "kind_of_order_is_decided_in_this_method": true, "net_moment_μB_per_formula_unit": 0.0, "dimensions_of_bonding": 3, "is_polar": false, "nearest_neighbours_Å": {"Rh–S": 2.35, "K–S": 3.25}, "neighbours": {"K": "6 S (4 at 3.25 and 2 at 3.29 Å)", "Rh": "4 S at 2.35 Å [RhS₄ square, angles 80 to 100°]", "S": "2 Rh at 2.35 Å (100° apart) and 6 K (4 at 3.25 and 2 at 3.29 Å)"}, "shortest_distances_of_other_pairs_Å": {"K–Rh": 3.43, "K–K": 3.51, "Rh–Rh": 3.61}, "lowest_mixture_of_other_formulas": [{"formula": "KRhS2", "space_group": "R-3m", "share_of_atoms": 0.533, "formation_energy_eV_per_atom": -0.945, "structure_is_from": "Alexandria"}, {"formula": "K2S", "space_group": "Fm-3m", "share_of_atoms": 0.4, "formation_energy_eV_per_atom": -1.264, "structure_is_from": "the Materials Project"}, {"formula": "Rh", "share_of_atoms": 0.067}], "energy_above_that_mixture_meV_per_atom": 30}, "notes_on_the_results": {"notes": ["Through its 4 S, Rh shares edges with 2 Rh. That count leaves out K.", "In its magnetic order, a distortion strains the crystal by up to 0.3% and shifts atoms by up to 0.01 Å, which is averaged out in the structure that is given. Before that averaging, Rh has 4 S at 2.33 to 2.38 Å.", "Calculated moments can open a gap as narrow as this crystal's in one that is really a metal, as r²SCAN's do in TaSe₂, though a real gap may also be wider."]}, "run_times": {"relaxation_and_ground_state": ["The learned potential PET-MAD, first guess at the structure, which DFT may not use (5 atoms): 8 s on 4 vCPUs (Intel Xeon).", "r²SCAN single point, 8 runs (5 atoms): from 6 s (432 k-points, light settings) to 18 s (864 k-points, spin-polarised) on 4 vCPUs (Intel Xeon), summing to 1.7 min.", "r²SCAN single point, 14 runs (spin-polarised): from 6 s (10 atoms, 288 k-points, light settings) to 39 s (20 atoms, 144 k-points, light settings) on 16 vCPUs, summing to 3.6 min.", "r²SCAN relaxation, 2 runs (spin-polarised, 5 steps): 11 s (5 atoms, 384 k-points) and 40 s (20 atoms, 48 k-points) on 16 vCPUs (Intel Xeon).", "r²SCAN single point with band energies, 3 runs (20 atoms, 288 k-points, spin-polarised): from 50 s (bands at 190 k-points) to 73 s (bands at 53 k-points) on 16 vCPUs, summing to 3.1 min.", "Together these used 2.1 vCPU-hours."]}}